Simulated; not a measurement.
{"formula": "LaBiS", "space_group": "P4/nmm", "property": "band gap", "method": {"name": "HSE06, without phonons or spin–orbit coupling, but for the values that name the coupling", "program": "dft", "known_error": "In our tests HSE06 closed several narrow gaps, of up to 0.3 eV, and an optical one of 0.75 eV. A zero can also be false where the real crystal has a lower symmetry."}, "notes": ["The calculation keeps the crystal's symmetry, so it could miss a gap that needs orbitals or charges to order, or atoms to pair."], "structure": {"origin_choice": 2, "cell": {"a": 4.28, "c": 9.083}, "sites": [["La", "2c", 0.25, 0.25, 0.3126], ["Bi", "2a", 0.75, 0.25, 0], ["S", "2c", 0.25, 0.25, 0.6286]], "relaxed_in": "r²SCAN+rVV10", "starting_structure": "a calculated one from the Alexandria database"}, "values": {"band_gap_eV": 0.0, "band_gap_with_spin_orbit_eV": 0.0}, "ground_state": {"method": "r²SCAN+rVV10", "program": "dft", "energy_above_hull_meV_per_atom": 0, "band_gap_eV": 0.0, "band_gap_with_spin_orbit_eV": 0.0, "magnetic_order": "none"}, "notes_on_the_results": {"notes": ["The valence and conduction bands overlap, by at least 0.33 eV.", "When HSE06 is made self-consistent with spin–orbit coupling, any gap is still under 0.05 eV.", "The remaining notes are on the crystal's structure and ground state.", "Spin–orbit coupling takes the ground state's density of states at the Fermi level from 0.11 to 0.16 per eV per atom."]}, "run_times": {"this_property": ["HSE06 single point with band energies (6 atoms, 147 k-points, bands at 9 k-points): 25 s on 16 vCPUs (AMD EPYC).", "HSE06+SOC single point with band energies (6 atoms, 147 k-points, bands at 3 k-points): 3.0 min on 16 vCPUs (AMD EPYC).", "Together these used 54 vCPU-minutes."]}}